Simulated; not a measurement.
{"formula": "Sr2AgZn6Al", "space_group": "C2/m", "property": "optical response and colour of a metal", "method": {"name": "r²SCAN", "program": "dft", "known_error": "In our tests on 21 metals, its reflectance near 633 nm missed the measured one by 4 percentage points in the median, but by 19 to 28 in copper, TiN and AuAl₂, and in an earlier test by 38 in VN."}, "notes": ["The spectrum is that of independent particles, without local fields or spin–orbit coupling. The free electrons' damping isn't calculated, but taken as 0.1 eV. The transitions between bands are smeared by 0.1 eV, and their lifetimes, which would smooth peaks and dips, are left out.", "A reflectance is a flat surface's at normal incidence, and the colour is that of its mirror reflection in daylight. They and ε are means over polarisations. The film is free-standing and has that mean ε, and the sunlight is AM1.5G. The sphere is far smaller than the wavelength, and a value for a range is a mean over photon energy.", "The lowest plasmon is taken as the first energy at which ε₁ rises through zero with an ε₂ under 2, or under 5 if that zero is sharp. The strongest peak of energy loss can lie far higher. Over 8 eV ε₁ often grazes zero, so the plasmon can be many eV wide, and another zero could have counted. Its energy hasn't been tested against measurement."], "structure": {"cell": {"a": 12.951, "b": 5.122, "c": 9.006, "beta": 133.59}, "sites": [["Sr", "4i", 0.2523, 0, 0.8056], ["Ag", "2a", 0, 0, 0], ["Zn", "4i", 0.2506, 0, 0.4227], ["Zn", "8j", 0.0242, 0.2483, 0.278], ["Al", "2d", 0, 0.5, 0.5]], "relaxed_in": "r²SCAN", "starting_structure": "a calculated one from the Alexandria database"}, "values": {"unscreened_plasma_energy_of_free_electrons_eV": 3.69, "least_unscreened_plasma_energy_over_polarisations_eV": 2.66, "polarisation_of_plasmon_and_onset": "in the direction in which the crystal conducts best", "lowest_plasmon_eV": 10.44, "interband_onset_eV": null, "reflectance_percent": {"450 nm": 63, "550 nm": 66, "633 nm": 67, "650 nm": 67}, "permittivity_at_633_nm": {"ε1": -11, "ε2": 18}, "interband_ε2": {"0.5 eV": 102, "0.75 eV": 65, "1 eV": 42, "1.25 eV": 31, "1.5 eV": 24, "2 eV": 17, "3 eV": 8.0, "5 eV": 3.8}, "plasmonic_quality_−ε1/ε2_at_633_nm": 0.62, "colour_CIELAB": {"L*": 85, "a*": 0, "b*": 2, "C*": 2}, "sunlight_absorbed_by_an_opaque_piece_percent": 32, "daylight_through_a_10_nm_film_percent": 27, "width_of_hyperbolic_range_eV": 0.0, "absorption_of_a_small_sphere_in_water_um2_per_um3": {"400 to 700 nm": 18, "700 to 1350 nm": 4.2}, "mean_interband_ε2_from_800_to_2500_nm": 49}, "ground_state": {"method": "r²SCAN", "program": "dft", "energy_above_hull_meV_per_atom": 91, "magnetic_order": "none"}, "notes_on_the_results": {"notes": ["The free electrons' plasma energy is 3.69 eV (4.7 along b, 3.5 along c and 2.7 perpendicular to the bc plane). The plasmon is given for light polarised in the direction in which the crystal conducts best. With the transitions between bands, the lowest plasmon lies at 10.44 eV, where that polarisation's ε₁ rises through zero and ε₂, with the free electrons' part, is 0.66.", "For light polarised in the direction in which the crystal conducts best, the ε₂ of the transitions between bands is already over 1 at 0.3 eV, the lowest energy that is looked at, so no onset is given. A clear window, in which it stays under 1 just above the plasmon, is looked for only where the plasmon lies under 5 eV.", "At 633 nm, by axis, ε is −16 + 17i at 19° from c, −16 + 18i along b and −2.0 + 19i at 63° from a. Depending on the polarisation, the reflectance runs from 55 to 73%, a contrast of 17 points by the unrounded values.", "The absorption of a small sphere of it in water has no strong, clear peak between 0.5 and 5 eV, but rises to 136 μm² per μm³ by 5 eV. The sphere's plasmon needs ε₁ near −3.5 and a small ε₂.", "From 1.05 eV to 1.37 eV, ε₁ is negative for one polarisation and positive for another, and that is the widest of several such stretches. But to count as hyperbolic it has to be larger in size than ε₂ in both, and no such range is 0.05 eV wide. Within that stretch it comes nearest at 1.20 eV, where ε is −34 + 33i along b and 2.3 + 28i at 54° from a."]}, "run_times": {"this_property": ["r²SCAN single point with independent-particle optics (10 atoms, 300 k-points, 130 bands, k·p interpolation between the k-points): 43 s on 16 vCPUs (AMD EPYC)."]}}